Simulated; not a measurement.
{"material": "amorphous SiO₂/largely crystalline HfO₂ with an oxide layer of 75% Mo and 25% Dy", "family": "dipole layers between amorphous silica and largely crystalline hafnia", "design": {"dopant": "Mo", "codopant": "Dy", "share": 25}, "added_cations_1e14_per_cm2": {"Dy": 1.81, "Mo": 5.44}, "method": "Learned potentials made this structure. NEP89 quenched the two films, and PET-MAD relaxed them, and then, with every mass set to 25 u, melted the middle of the stack at 5000 K, held it at 3200 K for 4.5 ps, cooled it to 1400 K in 9 ps and then to 100 K, and relaxed it. r²SCAN in our DFT code at 500 eV (PAW, Γ point, dipole correction) then relaxed it for up to 12 steps, towards 0.12 eV/Å. Atoms tagged 0 stayed where the potentials put them, and those tagged 2 moved as one body. The undoped stacks' and crystalline oxides' values were calculated beforehand in our DFT code, with the same PAW files. A threshold shift is the vacuum step of a blank, which is the same stack with a layer of HfO₂, less this stack's. The learned potential is poor for open 4f shells, so it melted Y in place of Dy, and only the DFT relaxation tells the two apart. There Dy is trivalent, with its 4f electrons held in the core, so their levels are left out of the gap.", "check_against_measurements": "This method missed its check: for six elements, differences between mean shifts were 0.32 V off, where 0.25 was allowed and predicting no change gives 0.44. That supports a large change's direction, and not its size. The other quantities are unchecked. Measured with Dy alone, in other stacks: about −0.25 V from a 1 nm cap, of which an unknown share reached the interface (Van Elshocht et al., Journal of Vacuum Science and Technology B 27, 209, 2009). No measured shift was compared for Mo.", "limits": "There is no silicon channel, gate metal or fixed charge, and the layer was put at the interface by hand. The potentials have no explicit long-range electrostatics. PET-MAD's energies favour large dipoles more than r²SCAN's do, so it probably exaggerates differences between layers. The slab's free faces can set its gap. The melt's height is fixed by an assumed volume for each oxide, which the added thickness mostly repeats.", "note": "This is one small glass. Its step scatters from glass to glass by 0.6 to 1.2 V, depending on the layer, so only the mean of many is a prediction. A state's shares are as our DFT code divides it among the atoms, and another division would give other shares.", "caution": "Some of these results are doubtful; see the notes after them.", "zero_of_the_shifts": "The blank only adds HfO₂ to HfO₂, which should shift nothing, yet its vacuum step lies 0.26 ± 0.05 V from that of the stack with no layer, for an unknown cause. So the zero of these shifts is unsure by about that much, and those from the blank were mostly more negative than the measured ones. This layer's mean shift is negative from the blank and positive from the stack with no layer, so the calculation doesn't show which way it moves a threshold.", "threshold_shift_of_all_cells_V": {"mean": -0.153, "standard_error": 0.077, "cells": 123, "mean_from_the_stack_with_no_layer": 0.105}, "r2SCAN": {"vacuum_step_hafnia_less_silica_eV": -2.763, "slab_gap_eV": 1.196, "highest_filled_state_shares": {"O": 0.95, "Si": 0.03, "Hf": 0.01, "Dy": 0.01, "Mo": 0.0}, "lowest_empty_state_shares": {"O": 0.36, "Si": 0.0, "Hf": 0.05, "Dy": 0.0, "Mo": 0.59}, "threshold_shift_V": 1.847, "largest_force_left_eV_per_angstrom": 0.117, "dopants": {"Dy": {"effective_coordination_number": 3.9, "oxygen_bond_angstrom": 2.203, "share_of_its_oxygens_on_Si": 0.4, "share_of_its_oxygens_on_Hf": 0.2}, "Mo": {"effective_coordination_number": 4.06, "oxygen_bond_angstrom": 1.797, "share_of_its_oxygens_on_Si": 0.11, "share_of_its_oxygens_on_Hf": 0.52}}, "Si_O_Si_bridges": 43, "oxygens_on_one_Si": 10, "O_O_bonds": 0}, "structure_from_the_learned_potentials": {"cell_angstrom": [10.5, 10.5, 31.0], "elements": "O O O O O O O O O O Si O O Si O Si O Si Si Si O O Si O Si Si O O O O O O O O O Si Si Si Si O O O O Si Si Si Si O O O O O O Si O Si Si Si O Si Si O O O Si O O O O O O O O O Hf O O Hf O O O O Hf Hf O Hf Hf O O O O O O O Hf Hf Hf O O O Hf O O O O Hf O O O O O Hf Hf O O O O Hf O O O Hf Hf O O Hf Hf O O O Hf O Hf O O Hf Hf O Hf O Hf O O O O Dy O O O Mo Dy O O Mo O O O O O O O Mo O O O Mo O O O O O Mo Mo", "tags": "11111101011001100110110011000111111010000000110010101101010001010100000021221212222211112112111112211221111222121222221121212211222221111121221111111111111111111111111111111", "positions_angstrom": [[4.286, 7.206, 13.233], [6.262, 5.802, 12.427], [10.043, 5.003, 11.166], [1.403, 0.54, 10.114], [1.18, 4.216, 12.957], [9.336, 6.144, 13.983], [4.453, 9.65, 6.974], [0.941, 0.296, 12.962], [8.537, 1.467, 6.525], [8.315, 6.911, 10.879], [4.577, 5.9, 12.341], [7.376, 3.233, 5.212], [0.946, 4.693, 7.214], [2.649, 3.507, 12.879], [5.93, 0.187, 10.836], [6.876, 3.673, 9.136], [5.668, 2.308, 6.737], [5.589, 0.822, 12.32], [1.451, 2.132, 10.512], [7.638, 4.477, 6.253], [7.594, 4.592, 10.217], [6.989, 2.114, 9.529], [7.037, 1.801, 5.998], [3.736, 7.984, 9.033], [10.273, 3.781, 12.224], [10.482, 10.309, 9.731], [4.227, 7.091, 6.626], [0.634, 2.072, 6.806], [2.06, 8.692, 7.107], [9.715, 9.967, 11.101], [3.894, 4.582, 12.938], [4.139, 6.045, 10.781], [6.313, 10.438, 13.477], [0.074, 2.471, 11.294], [10.142, 8.066, 15.799], [10.15, 5.696, 7.238], [7.509, 9.478, 13.916], [1.544, 3.213, 7.543], [5.978, 0.838, 9.384], [6.539, 0.26, 5.62], [0.088, 8.867, 8.94], [5.784, 6.479, 8.603], [7.687, 3.846, 7.751], [4.573, 2.698, 7.863], [7.015, 7.207, 11.784], [4.87, 7.11, 9.793], [0.469, 8.68, 7.358], [9.09, 5.178, 6.113], [5.89, 7.862, 10.806], [5.279, 3.87, 8.778], [4.021, 0.543, 12.484], [10.352, 9.984, 6.582], [2.659, 2.69, 11.443], [10.174, 9.874, 12.656], [9.738, 0.863, 8.712], [3.478, 7.758, 14.529], [5.798, 6.813, 6.995], [8.908, 5.568, 10.21], [4.536, 1.378, 8.819], [9.944, 0.983, 7.112], [3.575, 8.362, 7.444], [4.36, 7.345, 15.883], [6.461, 5.6, 6.166], [8.452, 1.153, 16.701], [6.073, 9.755, 6.837], [6.065, 2.349, 12.485], [9.519, 5.755, 8.731], [6.605, 8.215, 6.685], [3.15, 3.108, 7.202], [6.627, 10.364, 8.253], [1.504, 2.949, 9.131], [10.481, 7.232, 6.841], [4.541, 1.262, 23.97], [6.176, 8.938, 17.741], [1.039, 7.983, 25.36], [1.036, 9.237, 23.777], [7.432, 8.144, 12.982], [6.288, 5.398, 24.26], [6.341, 7.907, 21.478], [1.041, 6.511, 23.972], [6.287, 4.024, 25.73], [8.035, 9.239, 23.777], [9.788, 5.4, 24.26], [4.541, 2.731, 25.362], [1.015, 5.266, 20.121], [9.87, 6.602, 19.89], [1.051, 4.095, 21.723], [9.776, 5.147, 22.163], [8.038, 6.514, 23.97], [7.141, 3.44, 18.521], [2.243, 6.188, 17.963], [1.042, 3.986, 23.78], [8.243, 5.284, 20.058], [6.328, 10.447, 22.088], [7.872, 5.172, 17.928], [4.406, 4.039, 21.55], [2.649, 0.555, 13.848], [2.79, 1.584, 25.787], [2.788, 4.025, 25.738], [8.757, 7.315, 18.407], [8.094, 4.049, 21.601], [9.784, 1.585, 25.787], [2.791, 6.835, 25.788], [1.035, 7.878, 19.92], [7.818, 2.143, 20.907], [3.037, 1.092, 20.488], [6.164, 2.296, 15.468], [6.288, 9.275, 25.735], [8.039, 1.267, 23.961], [4.539, 6.514, 23.968], [2.918, 7.898, 21.566], [9.786, 0.149, 24.261], [2.725, 6.481, 20.033], [6.287, 6.832, 25.787], [9.789, 6.835, 25.786], [4.545, 9.238, 23.775], [4.536, 3.986, 23.779], [2.788, 0.149, 24.26], [4.61, 10.246, 20.137], [6.124, 6.255, 17.647], [1.038, 1.262, 23.977], [4.661, 8.931, 21.668], [4.54, 7.983, 25.36], [9.714, 10.343, 22.155], [2.789, 9.276, 25.729], [8.039, 2.733, 25.356], [6.296, 0.99, 20.067], [9.889, 1.786, 18.955], [8.039, 3.991, 23.774], [6.293, 1.582, 25.784], [8.038, 7.983, 25.361], [9.787, 4.027, 25.731], [6.291, 0.146, 24.259], [4.146, 5.093, 19.986], [10.103, 2.629, 21.528], [1.012, 9.071, 21.569], [7.947, 9.044, 21.716], [9.576, 7.872, 21.466], [1.039, 2.735, 25.364], [0.922, 0.303, 20.461], [2.79, 5.397, 24.264], [9.784, 9.276, 25.732], [0.132, 8.328, 13.034], [2.566, 1.142, 18.568], [1.775, 3.446, 17.286], [8.639, 9.211, 17.176], [0.264, 9.85, 17.813], [6.274, 4.73, 22.078], [9.004, 3.496, 13.135], [7.154, 2.293, 16.913], [7.044, 3.68, 13.752], [8.191, 10.306, 20.019], [7.508, 9.044, 15.44], [0.154, 7.111, 14.442], [4.875, 2.252, 20.696], [3.318, 9.321, 14.555], [6.176, 1.193, 18.105], [7.82, 4.064, 16.218], [2.534, 2.785, 21.392], [2.748, 5.247, 22.155], [0.64, 5.37, 15.62], [9.627, 1.173, 20.489], [4.255, 7.643, 19.198], [1.809, 0.639, 15.836], [8.919, 10.242, 13.583], [1.088, 4.986, 17.259], [9.935, 5.01, 18.105], [2.861, 2.518, 14.107], [2.066, 6.982, 14.464], [3.054, 9.113, 17.412], [2.81, 10.372, 22.112], [1.892, 10.401, 17.409], [5.037, 7.673, 17.581]]}, "structure_after_r2SCAN": {"cell_angstrom": [10.5, 10.5, 31.0], "elements": "O O O O O O O O O O Si O O Si O Si O Si Si Si O O Si O Si Si O O O O O O O O O Si Si Si Si O O O O Si Si Si Si O O O O O O Si O Si Si Si O Si Si O O O Si O O O O O O O O O Hf O O Hf O O O O Hf Hf O Hf Hf O O O O O O O Hf Hf Hf O O O Hf O O O O Hf O O O O O Hf Hf O O O O Hf O O O Hf Hf O O Hf Hf O O O Hf O Hf O O Hf Hf O Hf O Hf O O O O Dy O O O Mo Dy O O Mo O O O O O O O Mo O O O Mo O O O O O Mo Mo", "tags": "11111101011001100110110011000111111010000000110010101101010001010100000021221212222211112112111112211221111222121222221121212211222221111121221111111111111111111111111111111", "positions_angstrom": [[4.122, 7.125, 13.254], [6.156, 5.761, 12.438], [10.013, 4.996, 11.19], [1.354, 0.518, 10.146], [1.064, 4.114, 13.008], [9.204, 5.984, 13.913], [4.453, 9.65, 6.974], [0.781, 0.248, 13.004], [8.537, 1.467, 6.525], [8.266, 6.886, 10.909], [4.468, 5.854, 12.327], [7.376, 3.233, 5.212], [0.946, 4.693, 7.214], [2.55, 3.448, 12.899], [5.899, 0.156, 10.822], [6.876, 3.673, 9.136], [5.668, 2.308, 6.737], [5.452, 0.761, 12.278], [1.383, 2.117, 10.494], [7.638, 4.477, 6.253], [7.584, 4.587, 10.227], [6.985, 2.114, 9.545], [7.037, 1.801, 5.998], [3.736, 7.984, 9.033], [10.174, 3.733, 12.212], [10.44, 10.293, 9.738], [4.227, 7.091, 6.626], [0.634, 2.072, 6.806], [2.06, 8.692, 7.107], [9.632, 9.937, 11.094], [3.784, 4.536, 12.926], [4.086, 6.011, 10.758], [6.106, 10.357, 13.46], [-0.01, 2.453, 11.25], [9.799, 7.859, 15.863], [10.15, 5.696, 7.238], [7.328, 9.439, 13.901], [1.544, 3.213, 7.543], [5.978, 0.838, 9.384], [6.539, 0.26, 5.62], [0.088, 8.867, 8.94], [5.784, 6.479, 8.603], [7.687, 3.846, 7.751], [4.573, 2.698, 7.863], [6.948, 7.154, 11.794], [4.841, 7.08, 9.783], [0.469, 8.68, 7.358], [9.09, 5.178, 6.113], [5.829, 7.827, 10.832], [5.279, 3.87, 8.778], [3.876, 0.463, 12.383], [10.352, 9.984, 6.582], [2.571, 2.643, 11.468], [9.995, 9.862, 12.67], [9.738, 0.863, 8.712], [3.254, 7.671, 14.514], [5.798, 6.813, 6.995], [8.895, 5.567, 10.209], [4.536, 1.378, 8.819], [9.944, 0.983, 7.112], [3.575, 8.362, 7.444], [4.029, 7.249, 15.919], [6.461, 5.6, 6.166], [7.993, 1.101, 16.728], [6.073, 9.755, 6.837], [5.918, 2.287, 12.491], [9.519, 5.755, 8.731], [6.605, 8.215, 6.685], [3.15, 3.108, 7.202], [6.627, 10.364, 8.253], [1.504, 2.949, 9.131], [10.481, 7.232, 6.841], [3.984, 1.142, 23.932], [5.674, 8.878, 17.734], [0.481, 7.863, 25.322], [0.479, 9.116, 23.738], [7.336, 8.076, 13.016], [5.73, 5.278, 24.221], [5.822, 7.796, 21.492], [0.484, 6.391, 23.934], [5.73, 3.903, 25.692], [7.477, 9.118, 23.739], [9.231, 5.28, 24.222], [3.983, 2.611, 25.323], [0.482, 5.184, 20.039], [9.32, 6.564, 19.878], [0.499, 4.032, 21.662], [9.232, 5.07, 22.131], [7.48, 6.394, 23.931], [6.656, 3.392, 18.464], [1.888, 6.192, 17.98], [0.484, 3.865, 23.742], [7.77, 5.163, 19.996], [5.784, 10.33, 22.05], [7.325, 5.142, 17.89], [3.857, 3.949, 21.516], [2.541, 0.495, 13.779], [2.233, 1.463, 25.749], [2.23, 3.904, 25.7], [8.17, 7.418, 18.538], [7.554, 3.96, 21.555], [9.226, 1.465, 25.749], [2.233, 6.715, 25.749], [0.51, 7.817, 19.893], [7.25, 2.064, 20.889], [2.524, 1.027, 20.485], [5.799, 2.235, 15.388], [5.73, 9.155, 25.697], [7.481, 1.146, 23.923], [3.981, 6.393, 23.93], [2.339, 7.823, 21.616], [9.228, 0.029, 24.222], [2.22, 6.426, 20.047], [5.73, 6.712, 25.748], [9.231, 6.714, 25.748], [3.987, 9.118, 23.737], [3.978, 3.866, 23.74], [2.23, 0.029, 24.222], [4.092, 10.195, 20.111], [5.576, 6.215, 17.803], [0.48, 1.141, 23.938], [4.128, 8.808, 21.577], [3.982, 7.862, 25.321], [9.147, 10.291, 22.127], [2.231, 9.156, 25.69], [7.481, 2.613, 25.318], [5.761, 0.923, 20.004], [9.34, 1.686, 18.919], [7.481, 3.87, 23.736], [5.736, 1.462, 25.746], [7.48, 7.863, 25.323], [9.229, 3.906, 25.693], [5.733, 0.026, 24.221], [3.613, 5.014, 19.969], [9.539, 2.575, 21.467], [0.478, 8.979, 21.546], [7.402, 8.96, 21.674], [9.069, 7.817, 21.492], [0.481, 2.614, 25.326], [0.355, 0.222, 20.432], [2.232, 5.276, 24.226], [9.226, 9.156, 25.694], [-0.134, 8.311, 13.13], [2.14, 1.028, 18.549], [1.184, 3.416, 17.598], [8.305, 9.184, 17.18], [-0.061, 9.827, 17.633], [5.73, 4.634, 22.039], [8.87, 3.43, 13.078], [6.68, 2.229, 16.881], [6.91, 3.649, 13.71], [7.663, 10.25, 19.971], [7.248, 9.017, 15.432], [-0.081, 7.03, 14.46], [4.334, 2.181, 20.656], [3.115, 9.24, 14.518], [5.647, 1.16, 18.051], [7.356, 4.043, 16.181], [1.981, 2.717, 21.36], [2.189, 5.17, 22.116], [0.47, 5.248, 15.647], [9.094, 1.084, 20.461], [3.801, 7.648, 19.401], [1.68, 0.6, 15.794], [8.718, 10.246, 13.574], [0.659, 4.998, 17.351], [9.417, 5.271, 17.959], [2.795, 2.444, 14.115], [1.822, 6.921, 14.419], [2.748, 8.98, 17.421], [2.26, 10.296, 22.075], [1.6, 10.309, 17.326], [4.501, 7.655, 17.676]]}, "notes_on_the_results": {"known_limit": "Where our DFT code holds a lanthanide's 4f shell in the core, it uses pslibrary's PAW files with an added f projector. That projector was set by agreement with VASP, so a repeat in VASP isn't wholly independent. "}, "run_times": ["melt and quench of 2 cells with the learned potential PET-MAD, 64 runs (173 atoms): 3,286 to 8,444 s each on 4 vCPUs (AMD EPYC, Intel Xeon).", "r²SCAN relaxation in our DFT code, 126 runs (173 atoms): 131 to 970 s each on 16 vCPUs (AMD EPYC, Intel Xeon).", "HSE06 single point in our DFT code, 4 runs (173 atoms): 811 to 1,374 s each on 16 vCPUs (AMD EPYC, Intel Xeon)."]}